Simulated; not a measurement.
{"formula": "Tl2Fe3S4", "space_group": "Ibam", "property": "orbital make-up of the electronic states", "method": {"name": "r²SCAN, with Löwdin's projections of the states", "program": "our DFT code", "known_error": "In our tests on 61 crystals, our DFT code and VASP agreed within 0.05 eV on a centre and 1 point on a share nine times in ten, but another choice of orbitals often changes a share by 10 to 60% of itself, and typically moves a centre by 0.1 eV, or by 0.3 for an early metal's d and 0.7 for a metal's p."}, "notes": ["Our DFT code projects the states on free atoms' orbitals, made orthogonal by Löwdin's method, and our own script averages over energy, so counts and shares are approximate.", "A shell's centre is the mean energy of the middle 80% of its filled states, over all its element's atoms, and its marks are the means around their 10% and 90% points. Its count includes its share of the bonds, so a formally empty shell has one too.", "Energies are from the valence-band top, and states are counted down to −12 eV, or −17 for Tl 6s, Tl 6p and S 3p. A shell may have gaps between its marks, so its centre is a mean and needn't be a level. Weight in a distant band can pull a mark far out, and the centre too.", "The shares of the highest filled and the lowest empty state are means over any states that are degenerate with them. Those within 0.3 eV can differ, since a flatter band nearby can outweigh that state.", "The rest of the states lies in shells that aren't named, such as most elements' outer s, or in no orbital, as between the atoms. Most metals' empty p shells aren't projected on, so their neighbours' counts and shares take in part of that weight.", "These states are calculated without spin–orbit coupling, which would split Tl 6p.", "The remaining notes are on the crystal's structure and ground state.", "r²SCAN's large moments can open a gap in a chalcogenide or pnictide of Fe, Co or Ni that is really a metal, as FeSe is, though a real gap may also be over twice as wide.", "r²SCAN can choose the wrong magnetic order, or give one to a crystal that really has none."], "caution": "The crystal's structure or ground state is in some doubt; see the notes after the results.", "structure": {"cell": {"a": 5.397, "b": 10.543, "c": 13.666}, "sites": [["Tl", "8j", 0.237, 0.3759, 0], ["Fe", "4a", 0, 0, 0.25], ["Fe", "8g", 0, 0.2584, 0.25], ["S", "16k", 0.2389, 0.1285, 0.1487]], "relaxed_in": "r²SCAN", "starting_structure": "a measured one from the Crystallography Open Database"}, "values": {"filled_shells": {"Tl 6s": {"electrons_per_atom": 1.9, "centre_eV": -5.28, "lower_mark_eV": -7.1, "upper_mark_eV": -2.5}, "Tl 6p": {"electrons_per_atom": 0.9, "centre_eV": null, "lower_mark_eV": null, "upper_mark_eV": -1.4}, "Fe 3d": {"electrons_per_atom": 6.4, "centre_eV": -3.28, "lower_mark_eV": -5.3, "upper_mark_eV": -0.7}, "S 3p": {"electrons_per_atom": 4.8, "centre_eV": -3.68, "lower_mark_eV": -5.9, "upper_mark_eV": -1.3}}, "shares_within_0.3_eV_of_the_valence_band_top_percent": {"Fe 3d": 80, "S 3p": 12, "Tl 6p": 2, "Tl 6s": 1, "the rest": 6}, "shares_within_0.3_eV_of_the_conduction_band_bottom_percent": {"Fe 3d": 81, "S 3p": 8, "Tl 6p": 5, "the rest": 6}, "shares_of_the_highest_filled_state_percent": {"Fe 3d": 80, "S 3p": 12, "Tl 6p": 2, "the rest": 6}, "shares_of_the_lowest_empty_state_percent": {"Fe 3d": 82, "S 3p": 5, "Tl 6p": 4, "the rest": 8}}, "ground_state": {"method": "r²SCAN", "program": "our DFT code", "energy_above_hull_meV_per_atom": 0, "magnetic_order": "antiferromagnetic"}, "notes_on_the_results": {"notes": ["Part of Tl 6p lies far down, among the s bands, which pull its lower mark down to −13.7 eV, and can pull its centre too, which comes out at −5.81 eV, so neither is given as a value.", "The remaining notes are on the crystal's structure and ground state.", "In its magnetic order, a distortion strains the crystal by up to 0.4% and shifts atoms by up to 0.09 Å, which is averaged out in the structure that is given.", "The ground state's band edges weren't searched for again with spin–orbit coupling, so its gap with that may be too wide."]}, "run_times": {"this_property": ["Our DFT code, r²SCAN single point with density of states (36 atoms, 48 k-points, 294-point k-mesh for the density of states, spin-polarised): 5.4 min on 16 vCPUs (AMD EPYC)."]}}